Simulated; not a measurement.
{"material": "amorphous Hf₆₁Ti₃₉ oxide", "family": "amorphous high-κ oxides", "design": {"base": "Hf", "second": "Ti", "second_percent": 39, "third": null, "third_percent": 0, "fourth": null, "fourth_percent": 0, "nitrogen": 0}, "nominal_atomic_percent": {"Hf": 20.33, "O": 66.67, "Ti": 13.0}, "method": "One cell of this glass, which learned potentials quenched from the melt and DFT then relaxed. One cell's values scatter about the glass's. Springs kept the hot anions from pairing. So fast a quench leaves more disorder than a real glass has, and the composition may really crystallise or unmix. VASP then calculated the cells in r²SCAN+rVV10 at one k-point, without spin. A cell counts as relaxed if no force is over 0.15 eV/Å. A learned potential proposes how the ions follow a strain or a field, and directions in which it slides are pinned. That can leave one cell's modulus a fifth too high. The moduli are Voigt's averages, an upper bound. Neighbours are counted within 1.32 times the cation's usual distance to its three nearest anions, and their means are over the cations. The mean bond length averages each kind of bond's median. The formation energy is from the elements' crystals and molecules, whose runs had their own cutoff and k-meshes, with no correction. The electrons' responses are plain r²SCAN's. The spectrum is of independent electrons on a finer mesh, with the empty bands raised by HSE06's shift. Tauc's line is fitted where α is 30,000 to 200,000 per cm, and no gap is given where it ends well below the cells' lowest transitions. The index is at 633 nm, from ε∞ in a finite field, with that spectrum's dispersion.", "check_against_measurements": {"summary": "Against measurements on dense films and bulk glasses of oxides and oxynitrides, this method's mean error, and its root-mean-square error in a change, were: density 1% low and 5% (45 cases); Young's modulus 18% low and 21% (29 cases); index 1% high and 3% (34 cases); dielectric constant κ 3% low and 37% (76 cases); Tauc gap 13% low and 23% (31 cases, and 1 with no value). Over amorphous materials of all sorts, they were 1% high and 2% for 50 bond lengths, and 1% high and 13% for 53 coordination numbers. No formation energy or thermal conductivity was compared.", "properties": {"density": {"bar": "met", "least_change_taken_as_resolved": "12%"}, "Young's modulus": {"bar": "missed, with an error in a change of 21% (23% among films), against a bar of 11% and 64% for predicting no change", "least_change_taken_as_resolved": "26%"}, "refractive index": {"bar": "missed, with an error in a change of 4.1% among films, against a bar of 3.5% and 19% for predicting no change", "least_change_taken_as_resolved": "7%"}, "dielectric constant κ": {"bar": "missed, with an error in a change of 37% (45% among films), against a bar of 15% and 90% for predicting no change", "least_change_taken_as_resolved": "57%"}, "Tauc gap": {"bar": "missed, with an error in a change of 23%, against a bar of 9% and 39% for predicting no change", "least_change_taken_as_resolved": "26%"}, "mean bond length": {"bar": "missed, with an error in a change of 2.7% among films, against a bar of 2% and 22% for predicting no change", "least_change_taken_as_resolved": "4%"}, "mean coordination number": {"bar": "missed, with an error in a change of 13% (15% among films), against a bar of 10% and 69% for predicting no change", "least_change_taken_as_resolved": "17%"}}}, "atoms_in_the_cell": {"Hf": 20, "O": 66, "Ti": 13}, "density_g_per_cm3": 7.677, "mean_coordination": 6.212, "mean_bond_length_angstrom": 2.052, "formation_energy_ev_per_atom": -3.58, "static_dielectric_constant": 23.6, "refractive_index": 2.243, "tauc_gap_ev": 4.353, "electronic_dielectric_constant": 4.822, "hse06_gap_between_levels_at_gamma_ev": 4.336, "failures": ["It gave no elastic constants. They came out unstable, which this method's noise can cause."], "structure_from_the_learned_potential": {"cubic_cell_side_angstrom": 10.457, "positions_angstrom": {"Hf": [[7.472, 9.876, 4.949], [6.849, 7.423, 7.074], [7.414, 2.685, 4.457], [1.965, 4.462, 6.126], [5.211, 4.949, 2.127], [2.251, 9.47, 5.753], [7.325, 5.645, 10.205], [1.975, 6.07, 3.321], [7.326, 7.276, 3.034], [4.324, 1.973, 6.757], [4.27, 8.545, 3.392], [4.434, 1.564, 3.406], [4.178, 9.648, 8.538], [9.769, 7.29, 5.062], [1.673, 8.05, 0.702], [9.569, 4.998, 1.966], [2.973, 0.579, 0.871], [0.761, 2.18, 3.483], [1.423, 2.095, 8.743], [7.657, 2.563, 0.929]], "O": [[7.764, 7.383, 9.015], [2.523, 6.577, 9.721], [0.643, 2.85, 5.378], [5.347, 6.573, 3.443], [3.832, 4.403, 9.851], [3.25, 5.065, 4.626], [0.728, 4.076, 2.829], [1.123, 0.683, 10.265], [0.744, 7.814, 3.515], [0.97, 0.085, 4.514], [4.471, 2.049, 1.221], [5.115, 7.858, 8.396], [8.409, 3.798, 6.002], [9.223, 1.9, 10.354], [3.484, 1.412, 9.408], [7.471, 8.288, 1.22], [3.571, 2.382, 4.955], [3.699, 10.167, 4.415], [7.194, 5.585, 1.937], [7.45, 0.678, 1.703], [10.178, 0.868, 2.308], [8.7, 4.192, 0.372], [8.222, 1.504, 7.62], [0.998, 6.091, 1.365], [6.084, 5.608, 6.084], [7.62, 7.685, 5.094], [2.458, 1.687, 2.602], [8.081, 4.529, 8.449], [5.807, 9.862, 9.958], [9.04, 6.227, 3.468], [3.099, 7.431, 2.116], [3.062, 9.257, 10.197], [6.121, 3.936, 0.474], [8.599, 9.954, 9.706], [1.331, 3.487, 10.248], [6.298, 9.053, 3.323], [0.806, 5.525, 7.565], [6.007, 2.956, 5.907], [10.189, 8.934, 1.133], [5.238, 3.21, 8.123], [8.708, 1.162, 5.038], [0.723, 5.711, 5.009], [8.554, 3.23, 2.825], [1.915, 9.659, 2.011], [9.104, 6.508, 0.527], [6.574, 1.815, 9.763], [0.584, 8.226, 6.391], [2.963, 7.631, 4.751], [5.301, 6.394, 0.383], [4.559, 10.115, 1.957], [0.482, 0.757, 7.407], [2.714, 8.436, 7.596], [2.651, 3.019, 7.42], [5.192, 8.026, 5.826], [5.761, 3.292, 3.188], [3.142, 0.295, 7.01], [5.55, 0.49, 7.608], [6.23, 0.964, 4.339], [5.986, 5.56, 8.511], [10.381, 3.175, 7.821], [9.072, 9.103, 3.912], [3.403, 5.828, 7.068], [7.488, 9.412, 6.958], [8.875, 6.465, 6.776], [3.202, 4.783, 1.967], [0.343, 7.971, 9.323]], "Ti": [[4.365, 6.388, 5.62], [9.883, 0.404, 0.466], [6.374, 9.798, 1.228], [9.409, 4.76, 7.279], [4.441, 6.302, 9.243], [1.316, 7.317, 7.926], [2.275, 4.876, 0.323], [4.893, 2.734, 9.963], [7.22, 0.399, 8.533], [9.799, 1.814, 6.594], [6.562, 4.172, 7.207], [0.3, 9.564, 3.063], [8.996, 8.124, 10.163]]}}, "structure_relaxed_by_dft": {"cubic_cell_side_angstrom": 10.432, "positions_angstrom": {"Hf": [[7.436, 9.846, 4.937], [6.838, 7.397, 7.069], [7.396, 2.668, 4.431], [1.986, 4.44, 6.11], [5.204, 4.955, 2.1], [2.243, 9.439, 5.744], [7.317, 5.631, 10.166], [1.948, 6.041, 3.311], [7.323, 7.267, 3.029], [4.305, 1.963, 6.742], [4.249, 8.535, 3.386], [4.414, 1.588, 3.396], [4.152, 9.624, 8.518], [9.744, 7.263, 5.057], [1.673, 8.029, 0.707], [9.545, 4.985, 1.957], [2.962, 0.58, 0.878], [0.754, 2.178, 3.491], [1.403, 2.065, 8.726], [7.644, 2.565, 0.915]], "O": [[7.749, 7.363, 8.998], [2.519, 6.561, 9.693], [0.639, 2.839, 5.388], [5.34, 6.574, 3.425], [3.829, 4.393, 9.811], [3.249, 5.06, 4.601], [0.742, 4.087, 2.858], [1.117, 0.666, 10.254], [0.752, 7.805, 3.527], [0.953, 0.094, 4.514], [4.457, 2.062, 1.228], [5.111, 7.84, 8.374], [8.391, 3.792, 5.959], [9.213, 1.9, 10.296], [3.483, 1.4, 9.391], [7.445, 8.272, 1.214], [3.538, 2.415, 4.947], [3.687, 10.156, 4.424], [7.192, 5.567, 1.933], [7.461, 0.674, 1.682], [10.156, 0.877, 2.308], [8.689, 4.181, 0.355], [8.163, 1.539, 7.599], [0.987, 6.074, 1.353], [6.091, 5.595, 6.043], [7.605, 7.662, 5.096], [2.444, 1.681, 2.596], [8.064, 4.505, 8.424], [5.78, 9.836, 9.935], [9.037, 6.219, 3.457], [3.092, 7.401, 2.108], [3.048, 9.233, 10.178], [6.109, 3.929, 0.462], [8.565, 9.933, 9.68], [1.339, 3.454, 10.236], [6.281, 9.037, 3.312], [0.822, 5.503, 7.554], [5.985, 2.953, 5.872], [10.166, 8.92, 1.134], [5.236, 3.199, 8.096], [8.681, 1.145, 5.027], [0.729, 5.693, 5.017], [8.559, 3.212, 2.808], [1.917, 9.625, 2.029], [9.077, 6.501, 0.539], [6.551, 1.8, 9.753], [0.583, 8.21, 6.373], [2.959, 7.612, 4.742], [5.302, 6.366, 0.36], [4.544, 10.107, 1.963], [0.436, 0.73, 7.418], [2.716, 8.397, 7.571], [2.638, 3.006, 7.423], [5.178, 8.019, 5.806], [5.767, 3.29, 3.166], [3.09, 0.308, 7.017], [5.523, 0.481, 7.579], [6.199, 0.96, 4.33], [5.99, 5.558, 8.451], [10.344, 3.155, 7.816], [9.021, 9.06, 3.868], [3.44, 5.788, 7.049], [7.467, 9.391, 6.953], [8.866, 6.452, 6.781], [3.193, 4.77, 1.947], [0.334, 7.95, 9.309]], "Ti": [[4.373, 6.37, 5.58], [9.846, 0.414, 0.48], [6.354, 9.778, 1.228], [9.395, 4.733, 7.252], [4.429, 6.273, 9.184], [1.295, 7.303, 7.911], [2.268, 4.863, 0.31], [4.88, 2.724, 9.937], [7.199, 0.388, 8.508], [9.756, 1.799, 6.583], [6.557, 4.147, 7.172], [0.289, 9.542, 3.067], [8.975, 8.112, 10.148]]}}, "run_times": ["melt and quench on the learned potential PET-MAD-S 1.6, 4 runs (99 to 102 atoms): 3,367 to 4,550 s each on 4 vCPUs (Intel Xeon).", "r²SCAN+rVV10 relaxation in VASP, 6 runs (99 to 102 atoms): 346 to 3,663 s each on 16 vCPUs (AMD EPYC, Intel Xeon).", "r²SCAN response to a field in VASP, 4 runs (99 to 102 atoms): 944 to 1,798 s each on 16 vCPUs (AMD EPYC, Intel Xeon).", "r²SCAN+rVV10 force constants in VASP, 4 runs (99 to 102 atoms): 706 to 1,982 s each on 16 vCPUs (AMD EPYC, Intel Xeon).", "r²SCAN+rVV10 elastic constants in VASP, 5 runs (99 to 102 atoms): 1,072 to 2,929 s each on 16 vCPUs (AMD EPYC, Intel Xeon).", "HSE06 levels in VASP, 4 runs (99 to 102 atoms): 196 to 317 s each on 16 vCPUs (AMD EPYC, Intel Xeon).", "r²SCAN optical spectrum in VASP, 4 runs (99 to 102 atoms): 543 to 970 s each on 16 vCPUs (AMD EPYC, Intel Xeon).", "melt and quench on the learned potential PET-MAD-S 1.6 (with VASP's single points, to correct its pressure), 2 runs (99 atoms): 9,377 to 10,310 s each on 4 vCPUs (AMD EPYC).", "r²SCAN+rVV10 elastic constants in VASP, with no result: 1,361 s on 16 vCPUs (AMD EPYC)."]}